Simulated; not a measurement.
{"series": "Permittivity and gap: rutile TiO₂, as a (100) film strained 25% of the way to the lattice of an electrode", "what_changes": "the electrode", "about": "These values are gathered from the members' own records, and the series may have further members that aren't given here. A pair of members is compared in the methods that have both. The methods disagree on it if two put it in opposite orders, each by more than any stated margin, and it's otherwise too close to tell if one is within that margin. Signs are counted likewise. A percentage is null where the mean size is within the margin. Agreement between methods doesn't show that they're right.", "quantities": [{"quantity": "1000 over the static permittivity normal to the film", "methods_and_checks": ["DFT in VASP at 0 K, in small ordered cells, from structures that the learned potential PET-MAD proposed. Each functional has its own relaxations. A ferroelectric cell's permittivity is that of one frozen domain. So a dopant or strain that makes it more polar can lower it here, and yet raise it at room temperature, by bringing the Curie point nearer. No such permittivity has a check against measurements. Of the checks against measurements that bear on such cells, r²SCAN+rVV10 passed 1 and missed 3, as the members' records say. Undoped rutile TiO₂ is much too soft here. Its permittivity in r²SCAN+rVV10 is about 270 along a and 440 along c, against a measured 90 and 167 at room temperature, and 115 and 251 at 4 K (Samara and Peercy). So it probably turns polar too readily with strain or dopants. In PBEsol even the stress-free crystal distorts, by its vibration at (½, ½, ¼), which the real one doesn't."], "members": [{"member": "IrO₂", "note": "By formal charges, its ions' shifts give a polarisation in µC/cm² of 0 in r²SCAN+rVV10, 18.6 in PBEsol and 0 in the LDA. Its own record lists a doubt.", "PBEsol": 4.3, "LDA": 3.4}, {"member": "MoO₂", "note": "Its own record lists a doubt.", "PBEsol": 4.7, "LDA": 6.4}, {"member": "RhO₂", "note": "By formal charges, its ions' shifts give a polarisation in µC/cm² of 0 in r²SCAN+rVV10, 12.6 in PBEsol and 0 in the LDA. Its own record lists a doubt.", "PBEsol": 3.0, "LDA": 4.0}, {"member": "RuO₂", "note": "By formal charges, its ions' shifts give a polarisation in µC/cm² of 0 in r²SCAN+rVV10, 13.8 in PBEsol and 0 in the LDA. Its own record lists a doubt.", "PBEsol": 3.2, "LDA": 3.9}, {"member": "SnO₂", "note": "By formal charges, its ions' shifts give a polarisation in µC/cm² of 14.2 in r²SCAN+rVV10, 24.5 in PBEsol and 10.5 in the LDA. Its own record lists a doubt.", "PBEsol": 6.6, "LDA": 4.4}, {"member": "WO₂", "note": "Its own record lists a doubt.", "PBEsol": 4.9, "LDA": 6.5}]}, {"quantity": "1000 over the mean static permittivity"}, {"quantity": "the permittivity between fields of ±1 MV/cm normal to the film", "methods_and_checks": ["DFT in VASP at 0 K, in small ordered cells, from structures that the learned potential PET-MAD proposed. Each functional has its own relaxations. Of the checks against measurements that bear on such cells, r²SCAN+rVV10 passed none and missed 1, as the members' records say."], "members": [{"member": "IrO₂", "note": "Its own record lists a doubt.", "PBEsol": 336.0, "LDA": 219.0}, {"member": "MoO₂", "note": "Its own record lists a doubt.", "PBEsol": 224.0, "LDA": 144.0}, {"member": "RhO₂", "note": "Its own record lists a doubt.", "PBEsol": 309.0, "LDA": 205.0}, {"member": "RuO₂", "note": "Its own record lists a doubt.", "PBEsol": 314.0, "LDA": 208.0}, {"member": "SnO₂", "note": "Its own record lists a doubt.", "PBEsol": 172.0, "LDA": 230.0}, {"member": "WO₂", "note": "Its own record lists a doubt.", "PBEsol": 224.0, "LDA": 143.0}], "agreement": {"margin": 6.6, "all methods": {"on_each_member's_sign": {"agree": 6, "disagree": 0}, "on_each_pair's_order": {"agree": 8, "disagree": 5, "too_close_to_tell": 2}}}}, {"quantity": "the gap, in eV", "methods_and_checks": ["DFT in VASP at 0 K, in small ordered cells, from structures that the learned potential PET-MAD proposed. Each functional has its own relaxations, but for the hybrids and any G₀W₀, which are on the r²SCAN+rVV10 structures. Of the checks against measurements that bear on such cells, HSE06 passed 1 and missed none, as the members' records say."], "members": [{"member": "IrO₂", "note": "Its own record lists a doubt.", "PBEsol": 1.93, "LDA": 1.8, "HSE06": 3.38, "dielectric-dependent hybrid": 2.95, "G₀W₀": 3.57}, {"member": "MoO₂", "note": "Its own record lists a doubt.", "PBEsol": 1.91, "LDA": 1.88, "HSE06": 3.44, "dielectric-dependent hybrid": 3.05}, {"member": "RhO₂", "note": "Its own record lists a doubt.", "PBEsol": 1.9, "LDA": 1.82, "HSE06": 3.39, "dielectric-dependent hybrid": 2.97}, {"member": "RuO₂", "note": "Its own record lists a doubt.", "PBEsol": 1.9, "LDA": 1.81, "HSE06": 3.38, "dielectric-dependent hybrid": 2.96}, {"member": "SnO₂", "note": "Its own record lists a doubt.", "PBEsol": 1.97, "LDA": 1.83, "HSE06": 3.42, "dielectric-dependent hybrid": 3.02}, {"member": "WO₂", "note": "Its own record lists a doubt.", "PBEsol": 1.92, "LDA": 1.89, "HSE06": 3.45, "dielectric-dependent hybrid": 3.06}], "agreement": {"margin": 0.02, "all methods": {"on_each_member's_sign": {"agree": 6, "disagree": 0}, "on_each_pair's_order": {"agree": 1, "disagree": 2, "too_close_to_tell": 12}}}}]}